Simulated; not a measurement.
{"formula": "CsLiCeTe3", "space_group": "P2_1/m", "property": "spin–orbit splittings at the band edges", "method": {"name": "r²SCAN with spin–orbit coupling", "program": "dft", "known_error": "In our tests on 11 semiconductors with no atom heavier than tellurium, r²SCAN's split-off energies were typically 5% under the measured ones (in Carrier and Wei, arXiv:cond-mat/0403409), while its gaps are usually too narrow, and its spin splittings have had only one test against measurement (Sakano et al., arXiv:1205.3005)."}, "notes": ["The bands, and so the gap, were made self-consistent with spin–orbit coupling, with no atom moved.", "The crystal has an inversion, which with time reversal keeps every level twofold, so no band's spins are split.", "Coordinates of k are in the reciprocal axes of the conventional cell.", "The remaining notes are on the crystal's structure and ground state.", "r²SCAN leaves the 4f electron of trivalent Ce at the Fermi level, which can make an insulator a metal. A partly filled 4f shell has several states in r²SCAN, and a calculation can end in one that is up to 0.1 eV per atom above the lowest.", "Without spin–orbit coupling, a narrow gap in r²SCAN+rVV10 of a compound of Sb, Te, Hg or Tl can be too wide as well as too narrow.", "With spin–orbit coupling a gap in r²SCAN+rVV10 is usually too narrow, so it needn't be nearer the real one than the gap without."], "caution": "The crystal's structure or ground state is in some doubt; see the notes after the results.", "structure": {"cell": {"a": 9.892, "b": 4.611, "c": 10.637, "beta": 108.97}, "sites": [["Cs", "2e", 0.2192, 0.25, 0.264], ["Li", "2e", 0.0799, 0.25, 0.5993], ["Ce", "2e", 0.6843, 0.25, 0.1507], ["Te", "2e", 0.1191, 0.25, 0.8728], ["Te", "2e", 0.5271, 0.25, 0.8446], ["Te", "2e", 0.7897, 0.25, 0.4482]], "relaxed_in": "r²SCAN+rVV10", "starting_structure": "a calculated one from the Alexandria database"}, "values": {"r²SCAN_gap_without_the_coupling_eV": 0.72, "r²SCAN_gap_with_the_coupling_eV": 0.55, "valence_top_at": "Γ", "conduction_bottom_at": "near k = (0.5, 0.46, −0.5)", "valence_spin_splitting_meV": 0, "valence_spin_splitting_coefficient_α_eV_Å": 0, "conduction_spin_splitting_meV": 0, "conduction_spin_splitting_coefficient_α_eV_Å": 0}, "ground_state": {"method": "r²SCAN+rVV10", "program": "dft", "energy_above_hull_meV_per_atom": 67, "magnetic_order": "none"}, "notes_on_the_results": {"notes": ["Without the coupling, neither edge is a threefold level that lies clear of the other bands, so no split-off energy is given.", "The remaining notes are on the crystal's structure and ground state.", "Its Ce comes out tetravalent, with no moment, which is doubtful in a compound without N, O, F or Cl: in our tests Ce was trivalent in all 30 such compounds that had a gap and a measured structure, though most of their formulas ask for that. So the real crystal, if it exists, may have moments on Ce, and then a narrower gap or none, whatever the method's usual error."]}, "run_times": {"this_property": ["r²SCAN single point, 2 runs (12 atoms): 24 s (30 k-points) and 45 s (80 k-points) on 4 vCPUs (Intel Xeon).", "r²SCAN single point with band energies (12 atoms, 48 k-points, bands at 96 k-points): 34 s on 16 vCPUs (Intel Xeon).", "r²SCAN single point with band energies (12 atoms, 48 k-points, bands at 5 k-points): 34 s on 4 vCPUs (Intel Xeon).", "r²SCAN+SOC single point with band energies (12 atoms, 36 k-points, with a search for the band edges over many further k-points): 36 s on 16 vCPUs (Intel Xeon).", "Together these used 26 vCPU-minutes."]}}